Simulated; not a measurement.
{"formula": "MgRh7", "space_group": "Fm-3m", "property": "optical response and colour of a metal", "method": {"name": "r²SCAN", "program": "dft", "known_error": "In our tests on 21 metals, its reflectance near 633 nm missed the measured one by 4 percentage points in the median, but by 19 to 28 in copper, TiN and AuAl₂, and in an earlier test by 38 in VN."}, "notes": ["The spectrum is that of independent particles, without local fields or spin–orbit coupling. The free electrons' damping isn't calculated, but taken as 0.1 eV. The transitions between bands are smeared by 0.1 eV, and their lifetimes, which would smooth peaks and dips, are left out.", "A reflectance is a flat surface's at normal incidence, and the colour is that of its mirror reflection in daylight. They and ε are means over polarisations. The film is free-standing and has that mean ε, and the sunlight is AM1.5G. The sphere is far smaller than the wavelength, and a value for a range is a mean over photon energy. The dip is the lowest clear local minimum from 390 to 750 nm, and its place is only rough.", "The lowest plasmon is taken as the first energy at which ε₁ rises through zero with an ε₂ under 2, or under 5 if that zero is sharp. The strongest peak of energy loss can lie far higher. Over 8 eV ε₁ often grazes zero, so the plasmon can be many eV wide, and another zero could have counted. Its energy hasn't been tested against measurement."], "values": {"unscreened_plasma_energy_of_free_electrons_eV": 7.42, "lowest_plasmon_eV": 8.41, "interband_onset_eV": null, "reflectance_percent": {"450 nm": 74, "550 nm": 82, "633 nm": 84, "650 nm": 84}, "permittivity_at_633_nm": {"ε1": -34, "ε2": 22}, "dip_in_reflectance": {"wavelength_nm": 390, "reflectance_percent": 69}, "interband_ε2": {"0.5 eV": 209, "0.75 eV": 91, "1 eV": 63, "1.25 eV": 53, "1.5 eV": 39, "2 eV": 20, "3 eV": 13, "5 eV": 4.6}, "plasmonic_quality_−ε1/ε2_at_633_nm": 1.6, "colour_CIELAB": {"L*": 92, "a*": 0, "b*": 5, "C*": 5}, "sunlight_absorbed_by_an_opaque_piece_percent": 17, "daylight_through_a_10_nm_film_percent": 16, "absorption_of_a_small_sphere_in_water_um2_per_um3": {"400 to 700 nm": 9.0, "700 to 1350 nm": 1.5}, "mean_interband_ε2_from_800_to_2500_nm": 77}, "structure": {"cell": {"a": 7.627}, "sites": [["Mg", "4a", 0, 0, 0], ["Rh", "4b", 0.5, 0.5, 0.5], ["Rh", "24d", 0, 0.25, 0.25]], "relaxed_in": "r²SCAN", "starting_structure": "a calculated one from the Alexandria database"}, "ground_state": {"method": "r²SCAN", "program": "dft", "energy_above_hull_meV_per_atom": 0, "magnetic_order": "none"}, "notes_on_the_results": {"notes": ["With the transitions between bands, the lowest plasmon lies at 8.41 eV, where the mean ε₁ rises through zero and ε₂, with the free electrons' part, is 1.8.", "The mean ε₂ of the transitions between bands is already over 1 at 0.3 eV, the lowest energy that is looked at, so no onset is given. A clear window, in which it stays under 1 just above the plasmon, is looked for only where the plasmon lies under 5 eV.", "The absorption of a small sphere of it in water has no strong, clear peak between 0.5 and 5 eV, but rises to 114 μm² per μm³ by 5 eV. The sphere's plasmon needs ε₁ near −3.5 and a small ε₂."]}, "run_times": {"this_property": ["r²SCAN single point with independent-particle optics (8 atoms, 8×8×8 k-mesh, 137 bands, k·p interpolation between the k-points): 51 s on 4 vCPUs (AMD EPYC)."]}}